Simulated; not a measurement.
{"formula": "MgIrF6", "space_group": "R-3", "property": "phonon spectrum", "method": {"name": "harmonic phonons by finite displacements in r²SCAN", "program": "The DFT code for the forces and phonopy 4.13 for the interpolation, with our own scripts for the force constants and sums", "known_error": "In our tests of r²SCAN on magnetic insulators, mostly with a U, the highest optical frequency at Γ, without any longitudinal shift, was typically 1% from the measured one and at worst 35% (17 crystals), and the entropy, which lacks the spins' part, up to 22% too low (4)."}, "notes": ["The force constants are from frozen waves at 8 distinct wavevectors, on a superlattice that is at least 14 Å across.", "The LO–TO splitting is from Born charges and ε∞ found by perturbation theory with PBEsol+U, on the crystal as relaxed in PBEsol+U, with a U of 2.5 eV on Ir, so the longitudinal modes and the highest frequency are less sure than the rest.", "The optical frequencies at Γ are without the shift of the longitudinal modes.", "The sums over the modes are given whether or not the crystal survives to each temperature, and leave out anharmonicity, thermal expansion and the spins' part.", "An instability between the calculated wavevectors could be missed, as could a weak one to a uniform strain.", "The Debye temperature is that of a Debye spectrum with the same mean frequency, and can lie far from the usual one, which rests on the sound waves.", "The dispersion's lines are in the reciprocal axes of the conventional cell, and run from Γ up to the wave that doubles the primitive cell. A point with * is interpolated, which is least sure for the lowest branches, and can make a real mode imaginary. At ζ = 0 the longitudinal modes have their shift for that direction.", "Wavevectors q are in the reciprocal axes of the conventional cell.", "The values leave out spin–orbit coupling.", "The remaining notes are on the crystal's structure and ground state.", "With spin–orbit coupling a gap in r²SCAN is usually too narrow, so it needn't be nearer the real one than the gap without.", "The magnetic orders were compared without spin–orbit coupling, which is strong on Ir, and can change which is lowest.", "r²SCAN can choose the wrong magnetic order, or give one to a crystal that really has none."], "caution": "The crystal's structure or ground state is in some doubt; see the notes after the results.", "structure": {"cell": {"a": 5.025, "c": 13.673}, "sites": [["Mg", "3a", 0, 0, 0], ["Ir", "3b", 0, 0, 0.5], ["F", "18f", 0.0059, 0.3696, 0.2498]], "relaxed_in": "r²SCAN", "starting_structure": "a calculated one, made by putting other elements into a structure from the Materials Project or the Crystallography Open Database and relaxing it with the learned potential PET-OMat"}, "values": {"has_imaginary_modes": false, "highest_frequency_cm-1": 664, "optical_frequencies_at_gamma_cm-1": [132, 132, 199, 199, 214, 243, 244, 252, 252, 258, 261, 261, 384, 384, 387, 406, 406, 570, 570, 570, 652], "highest_longitudinal_frequency_at_gamma_cm-1": 664, "frequencies_at_zone_boundary_cm-1": {"q = (0, 1/2, 1)": [65, 70, 98, 128, 137, 172, 209, 212, 218, 227, 232, 238, 250, 263, 277, 381, 389, 394, 409, 533, 572, 580, 594, 631], "q = (1/2, 0, 1/2)": [91, 97, 105, 113, 118, 128, 179, 203, 203, 225, 235, 259, 301, 310, 328, 352, 353, 376, 421, 470, 555, 558, 645, 655], "q = (0, 0, 3/2)": [92, 92, 100, 100, 120, 163, 194, 194, 213, 216, 216, 253, 315, 315, 319, 347, 347, 400, 417, 417, 554, 554, 645, 659]}, "dispersion_cm-1": {"(ζ, 0, 0)": {"ζ = 0": [0, 0, 0, 132, 132, 199, 206, 214, 243, 244, 252, 252, 258, 261, 272, 384, 387, 406, 406, 412, 570, 571, 652, 661], "ζ = 3/8*": [64, 71, 98, 122, 127, 151, 197, 202, 210, 227, 241, 253, 283, 286, 315, 361, 375, 389, 427, 448, 561, 569, 642, 652], "ζ = 3/4": [58, 90, 107, 118, 120, 161, 195, 201, 204, 225, 238, 257, 263, 308, 316, 353, 379, 394, 411, 443, 556, 578, 639, 644], "ζ = 9/8*": [63, 70, 102, 117, 123, 175, 194, 203, 213, 220, 226, 254, 287, 296, 312, 358, 373, 399, 401, 438, 559, 565, 645, 652], "ζ = 3/2": [65, 70, 98, 128, 137, 172, 209, 212, 218, 227, 232, 238, 250, 263, 277, 381, 389, 394, 409, 533, 572, 580, 594, 631]}, "(ζ, ζ, 0)": {"ζ = 0": [0, 0, 0, 132, 132, 199, 206, 214, 243, 244, 252, 252, 258, 261, 272, 384, 387, 406, 406, 412, 570, 571, 652, 661], "ζ = 1/6*": [39, 70, 73, 122, 133, 169, 201, 206, 211, 241, 244, 251, 257, 293, 305, 364, 378, 398, 420, 435, 560, 575, 647, 653], "ζ = 1/4": [57, 94, 104, 119, 127, 140, 188, 204, 208, 241, 244, 252, 256, 305, 314, 355, 372, 393, 426, 455, 556, 579, 635, 649], "ζ = 1/3*": [75, 88, 98, 123, 130, 145, 186, 202, 212, 238, 241, 251, 257, 291, 300, 367, 378, 390, 420, 480, 562, 584, 620, 642], "ζ = 1/2": [65, 70, 98, 128, 137, 172, 209, 212, 218, 227, 232, 238, 250, 263, 277, 381, 389, 394, 409, 533, 572, 580, 594, 631]}, "(0, 0, ζ)": {"ζ = 0": [0, 0, 0, 132, 132, 199, 199, 214, 244, 245, 252, 252, 261, 261, 280, 384, 384, 406, 406, 412, 571, 571, 652, 664], "ζ = 3/8*": [26, 26, 38, 130, 130, 200, 200, 207, 236, 239, 239, 250, 273, 273, 287, 379, 379, 408, 408, 411, 568, 568, 652, 663], "ζ = 3/4*": [52, 52, 73, 124, 124, 193, 201, 201, 224, 224, 225, 253, 289, 289, 302, 368, 368, 406, 412, 412, 562, 562, 649, 662], "ζ = 9/8*": [76, 76, 104, 113, 113, 175, 198, 198, 216, 217, 217, 253, 305, 305, 314, 355, 355, 402, 415, 415, 556, 556, 647, 660], "ζ = 3/2": [92, 92, 100, 100, 120, 163, 194, 194, 213, 216, 216, 253, 315, 315, 319, 347, 347, 400, 417, 417, 554, 554, 645, 659]}}, "density_of_states": {"bin_width_cm-1": 40, "percent_of_modes": [1, 5, 8, 9, 7, 14, 12, 7, 2, 11, 5, 3, 1, 1, 7, 4, 4]}, "mean_frequency_cm-1": 303, "mean_frequency_by_element_cm-1": {"Mg": 325, "Ir": 196, "F": 317}, "debye_temperature_of_the_mean_frequency_K": 581, "widest_gap_cm-1": 21, "branch_groups": [{"branches": 15, "range_cm-1": [0, 328], "kinetic_energy_percent": {"F": 77, "Ir": 16}}, {"branches": 5, "range_cm-1": [347, 533], "kinetic_energy_percent": {"F": 60, "Mg": 38}}, {"branches": 4, "range_cm-1": [554, 664], "kinetic_energy_percent": {"F": 88, "Ir": 11}}], "zero_point_energy_meV_per_atom": 56.3, "vibrational_free_energy_meV_per_atom": {"50 K": 56, "100 K": 54, "200 K": 43, "298 K": 23, "600 K": -74, "1000 K": -261}, "vibrational_entropy_J_per_K_mol_atoms": {"50 K": 1.8, "100 K": 6.1, "200 K": 15.2, "298 K": 22.7, "600 K": 38.3, "1000 K": 50.6}, "isochoric_heat_capacity_J_per_K_mol_atoms": {"50 K": 3.6, "100 K": 9.4, "200 K": 16.9, "298 K": 20.4, "600 K": 23.6, "1000 K": 24.4}, "isochoric_specific_heat_at_298_K_J_per_g_K": 0.493, "mean_on_site_force_constant_N_per_m": {"Mg": 167, "Ir": 818, "F": 145}, "rms_displacement_along_one_axis_at_298_K_Å": {"Mg": 0.092, "Ir": 0.077, "F": 0.113}, "rms_displacement_along_one_axis_at_0_K_Å": {"Mg": 0.052, "Ir": 0.029, "F": 0.063}, "rms_displacement_by_axis_at_298_K_Å": {"Mg": {"c": 0.088, "perpendicular to c": 0.093}, "Ir": {"c": 0.075, "perpendicular to c": 0.078}, "F": {"c": 0.116, "perpendicular to c": 0.112}}}, "ground_state": {"method": "r²SCAN", "program": "dft", "energy_above_hull_meV_per_atom": 0, "magnetic_order": "ferromagnetic", "kind_of_order_is_decided_in_this_method": false}, "notes_on_the_results": {"notes": ["The zone's boundary is listed only where a wave doubles the cell. The softest mode there has 66% of its kinetic energy on Ir and 27% on F.", "The forces are those of its calculated ferromagnetic order at 0 K.", "The remaining notes are on the crystal's structure and ground state.", "The magnetic order is undecided, since the lowest states are too close to rank with confidence.", "The gap depends on the order: in r²SCAN and on the same k-points, another state, with opposed spins and no net moment, has a gap that is 0.06 eV wider.", "Without a U, the gap in r²SCAN of a compound with moments on an open d shell can be several times too narrow.", "Spin–orbit coupling takes the ground state's largest spin moment from 0.52 to 0.31 μB."]}, "run_times": {"this_property": ["r²SCAN single point (8 atoms, 8×8×8 k-mesh, spin-polarised): 31 s on 4 vCPUs (Intel Xeon).", "r²SCAN single point, 90 runs (spin-polarised): from 18 s (8 atoms, 8×8×8 k-mesh) to 4.1 min (32 atoms, 128 k-points) on 16 vCPUs, summing to 2.5 h.", "PBEsol+U single point, 6 runs (8 atoms, spin-polarised): from 3 s (4×4×4 k-mesh, light settings) to 6 s (432 k-points) on 4 vCPUs, summing to 28 s.", "PBEsol+U search for the lowest filling of the orbitals, 2 runs (8 atoms, 3×3×3 k-mesh, spin-polarised, light settings): 1 to 10 s each on 4 vCPUs.", "PBEsol+U relaxation (8 atoms, 6×6×6 k-mesh, spin-polarised, 8 steps): 11 s on 4 vCPUs (AMD EPYC).", "PBEsol+U single point with band energies, 2 runs (8 atoms, 432 k-points, spin-polarised): 9 s (bands at 50 k-points) and 39 s (bands at 247 k-points) on 4 vCPUs (Intel Xeon).", "PBEsol+U DFPT permittivity and Born charges with their ground state (8 atoms, 6×6×6 k-mesh, 6×6×6 k-mesh for the field's response in a reduced basis, 8×8×8 k-mesh for the sum of the electric susceptibility, spin-polarised): 18 min on 4 vCPUs (AMD EPYC 7571).", "phonopy, phonon spectrum and thermal properties from given force constants (8 atoms): 5 s on 4 vCPUs (AMD EPYC).", "phonopy, phonon density of states from given force constants (8 atoms): 3 s on 4 vCPUs (AMD EPYC).", "phonopy, phonon dispersion from given force constants (8 atoms): 2 s on 4 vCPUs (AMD EPYC).", "Together these used 41 vCPU-hours."]}}